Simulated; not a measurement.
{"formula": "Na2BaMg(PO4)2", "space_group": "P-3m1", "property": "orbital make-up of the electronic states", "method": {"name": "r²SCAN, with Löwdin's projections of the states", "program": "our DFT code", "known_error": "In our tests on 61 crystals, our DFT code and VASP agreed within 0.05 eV on a centre and 1 point on a share nine times in ten, but another choice of orbitals often changes a share by 10 to 60% of itself, and typically moves a centre by 0.1 eV, or by 0.3 for an early metal's d and 0.7 for a metal's p."}, "notes": ["Our DFT code projects the states on free atoms' orbitals, made orthogonal by Löwdin's method, and our own script averages over energy, so counts and shares are approximate.", "A shell's centre is the mean energy of the middle 80% of its filled states, over all its element's atoms, and its marks are the means around their 10% and 90% points. Its count includes its share of the bonds, so a formally empty shell has one too.", "What a shell has below the lowest energy that is counted, as in the 2s bands of N, O and F, is left out, so its count can be short.", "Energies are from the valence-band top, and states are counted down to −12 eV, or −17 for Ba 5p. A shell may have gaps between its marks, so its centre is a mean and needn't be a level. Weight in a distant band can pull a mark far out, and the centre too.", "The shares of the highest filled and the lowest empty state are means over any states that are degenerate with them. Those within 0.3 eV can differ, since a flatter band nearby can outweigh that state.", "The empty d shell of Ba is projected on for the shares, and not for the counts.", "The d shell of Ba is wide enough to take in part of the neighbours' states, so its weight in the filled states can be too high.", "These states are calculated without spin–orbit coupling, which would split Ba 5p.", "The remaining notes are on the crystal's structure and ground state.", "A measured crystal that otherwise matches it is reported with a distortion to a lower symmetry, which the calculated one lacks.", "The gap in r²SCAN is typically 20 to 30% too narrow, by our tests."], "caution": "Some of these results are doubtful; see the notes after them.", "structure": {"cell": {"a": 5.329, "c": 6.941}, "sites": [["Na", "2d", "1/3", "2/3", 0.322], ["Ba", "1a", 0, 0, 0], ["Mg", "1b", 0, 0, 0.5], ["P", "2d", "1/3", "2/3", 0.7593], ["O", "2d", "1/3", "2/3", 0.9793], ["O", "6i", 0.1771, 0.8229, 0.6798]], "relaxed_in": "r²SCAN", "starting_structure": "a calculated one from the Materials Project"}, "values": {"filled_shells": {"Ba 5p": {"electrons_per_atom": 5.9, "centre_eV": -10.03, "lower_mark_eV": -10.2, "upper_mark_eV": -8.4}, "P 3p": {"electrons_per_atom": 1.1, "centre_eV": -4.8, "lower_mark_eV": -5.7, "upper_mark_eV": -2.7}, "O 2p": {"electrons_per_atom": 5.2, "centre_eV": -2.5, "lower_mark_eV": -5.9, "upper_mark_eV": -0.4}}, "shares_within_0.3_eV_of_the_valence_band_top_percent": {"O 2p": 98, "Ba 5d": 1, "the rest": 1}, "shares_within_0.3_eV_of_the_conduction_band_bottom_percent": {"Ba 5d": 4, "O 2p": 2, "P 3p": 1, "the rest": 93}, "shares_of_the_highest_filled_state_percent": {"O 2p": 98, "the rest": 2}, "shares_of_the_lowest_empty_state_percent": {"Ba 5d": 4, "P 3p": 1, "the rest": 95}}, "ground_state": {"method": "r²SCAN", "program": "our DFT code", "energy_above_hull_meV_per_atom": 5, "magnetic_order": "none"}, "notes_on_the_results": {"notes": ["The highest energy at which Ba 5p holds most of the states is −9.94 eV, and the next band begins 1.60 eV above that.", "The rest of the states lies in shells that aren't named, such as most elements' outer s, or in no orbital, as between the atoms. At the conduction-band bottom it is so large that the named shells are a poor description. Most metals' empty p shells aren't projected on, so their neighbours' counts and shares take in part of that weight.", "The remaining notes are on the crystal's structure and ground state.", "The crystal lies 5 meV per atom above another structure of this formula, a measured one (COD 1548211) in space group P-3."]}, "run_times": {"this_property": ["Our DFT code, r²SCAN single point with density of states, 2 runs (14 atoms, 144 k-points, 1,152-point k-mesh for the density of states): 11 to 14 s each on 16 vCPUs (AMD EPYC).", "Of these, the runs added for the analysis of the shells (methods run: r²SCAN) used 2.9 vCPU-minutes.", "Of these, the runs added for the analysis of the band edges (methods run: r²SCAN) used 3.7 vCPU-minutes.", "A calculation may also rest on runs that weren't added for it."]}}